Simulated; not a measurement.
{"formula": "ZrCoSb", "space_group": "F-43m", "property": "sound speeds, the Debye temperature, and rough estimates of the thermal conductivity", "method": {"name": "Christoffel's equation for sound, starting from the crystal as relaxed in r²SCAN", "program": "VASP 6.6.1", "run_in": "r²SCAN", "by_quantity": ["Debye temperature, longitudinal speed of sound, transverse speed of sound: r²SCAN, from the elastic constants"], "in_general": "The elastic constants, from strained cells in the ground state's own method, give the speeds and the Debye temperature. Cahill's model gives the conductivity of a glass, and Slack's formula a rough one for the crystal, with no scattering calculated and the anharmonicity guessed from Poisson's ratio. In our test on 51 measured crystals, with r²SCAN's elastic constants, Slack's was typically off by a factor of 2.6, either way. The ground state's own program gives the stresses. Our own scripts fit the elastic constants to them, and apply the published formulas."}, "values": {"longitudinal_sound_speed_of_a_polycrystal_in_km/s": 5.67, "shear_sound_speed_of_a_polycrystal_in_km/s": 3.26, "Debye_mean_of_the_sound_speeds_in_km/s": 3.61, "highest_sound_speed_in_any_direction_in_km/s": 6.02, "lowest_sound_speed_in_any_direction_in_km/s": 3.0, "acoustic_impedance_of_a_polycrystal_in_MRayl": 45.9, "Debye_temperature_from_the_elastic_constants_in_K": 406, "least_lattice_thermal_conductivity_at_300_K_by_Cahill's_model_in_W/(m_K)": 0.86, "lattice_thermal_conductivity_at_300_K_by_Slack's_formula_in_W/(m_K)": 35.7}, "structure": {"cell": {"a": 6.065}, "sites": [["Zr", "4a", 0, 0, 0], ["Co", "4c", 0.25, 0.25, 0.25], ["Sb", "4b", 0.5, 0.5, 0.5]], "relaxed_in": "r²SCAN", "starting_structure": "a calculated one from the Open Quantum Materials Database"}, "notes_on_the_results": {"notes": ["Sound, from the elastic constants by VASP's r²SCAN: in a polycrystal 5.67 km/s lengthwise and 3.26 in shear, from a bulk modulus of 146 GPa, a shear modulus of 86.1 GPa and a density of 8.09 g/cm³. Its acoustic impedance is 45.9 MRayl.", "The three waves' speeds in km/s are 6.02, 3.00 and 3.00 along a. Over all directions they range from 3.00 to 6.02.", "Debye temperature: 406 K, from a mean speed of 3.61 km/s, which is over the single crystal's directions and weights the slowest waves most.", "Cahill's model gives 0.86 W/(m K) at 300 K for the conductivity that its lattice would have as a glass, which is roughly the least that it could have.", "Slack's formula gives 36 W/(m K) at 300 K, for 3 atoms in the primitive cell and a Grüneisen parameter of 1.52, which is only guessed from Poisson's ratio, 0.25. No scattering of phonons was calculated."]}, "run_times": {"this_calculation": ["The learned potential PET-OMat, finite-difference Hessian to precondition DFT's relaxation, 2 runs (3 atoms): 9 s each on 4 vCPUs (Intel Xeon).", "VASP, r²SCAN relaxation in a fixed cell for the elastic constants, 2 runs (3 atoms, 7×7×7 k-mesh, 2 steps): 2.2 to 2.3 min each on 4 vCPUs (Intel Xeon).", "Together these used 19 vCPU-minutes."]}}